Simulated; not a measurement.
{"material": "amorphous Ba₀.₆Y₀.₄O₁.₂ on SiGe₃", "family": "amorphous insulators on silicon, germanium and other cubic channels", "design": {"channel": "SiGe3", "host": "Ba", "guest": "Y", "share": 0.4, "nitrogen": 0}, "what": "one periodic stack of amorphous Ba₀.₆Y₀.₄O₁.₂ and SiGe₃(001), with two interfaces", "formula": "Ba30Y20Ge64O76Si24", "method": "A stack is periodic, with two abrupt interfaces on SiGe₃(001), and has no native oxide, interlayer, hydrogen or fixed charge. The insulator has just enough extra anions to take the electrons of the faces' cut bonds. The channel is an unstrained, ordered cell of eight atoms, and not a random alloy. The insulator was melted and quenched between the faces by the learned potential PET-MAD, with every mass set to 25 u, under restraints that keep the channel whole, its back bonds free of anions, the anions apart and the film unpolarised. Then r²SCAN relaxed it for up to about eight steps at one k-point, with the channel's inner planes held, and lined up the two sides by the potentials at their atoms. The insulator's edges are medians over 6 cells of the glass alone, which PET-MAD quenched and r²SCAN relaxed. They are from PBE0 with 1/ε∞ of exact exchange, in one snapshot of PET-MAD's zero-point and 300 K vibrations. The channel's edges are HSE06's at r²SCAN's lattice, with the valence edge raised as spin–orbit coupling raises r²SCAN's. The code is our DFT code, but for the channel's lattice and spin–orbit shift and the glass's ε∞, which are VASP's.", "check_against_measurements": {"summary": "This method failed its check, against internal photoemission from one group on 12 channels and photoemission from seven groups on silicon. Between channels, a change in the insulator's conduction edge over the channel's valence edge was 0.68 eV off (root mean square), where 0.5 was allowed and predicting no change gives 0.70. A change of insulator was 0.69 eV off for electrons, against 0.64, and 0.87 for holes, against 0.92. Without silica, both were about twice as far off as predicting no change. Against internal photoemission, the conduction edges of insulators other than silica lay 0.5 eV too low on silicon, on average, and 0.5 eV too high on germanium. Barriers for holes were 0.7 eV too high on average, and Al₂O₃'s and HfO₂'s on silicon 0.9 to 2.3 eV too high. Nine of the alloy channels weren't compared, SiGe among them. The channel's gap, which the barrier for electrons subtracts, is unchecked, as are the density, the permittivity and the bonds.", "properties": {}}, "caveats": ["The potential feels no long-range field, and it sets where the ions near the interface end up, and so the interface's dipole. Melting eight pairs again in r²SCAN moved their mean barriers by up to 0.7 eV, and the standard errors leave that out.", "A stack has a gap if r²SCAN gives it over 0.3 eV at its one k-point. The others are averaged in, and the mean is unsound if they are the majority.", "By our own rule, a cell is partly crystallised if its cations' strongest Bragg peak is over half a perfect crystal's. Glassy ones have 0.15 to 0.4 of it, and some lie between.", "The hybrid's gaps of these glasses can miss those of real films by about 2 eV either way. Silica's is 9.9 eV against a measured 8.9 (Afanas'ev and Stesmans, 2000)."], "this_stack": {"electron_barrier_ev": 1.558, "hole_barrier_ev": 2.049, "r2scan_gap_at_one_k_point_ev": 1.215}, "mean_of_all_stacks": {"electron_barrier_ev": 1.89, "hole_barrier_ev": 1.717, "percent_with_a_gap": 70.0}, "partly_crystallised": false, "strongest_bragg_peak_of_the_cations": 0.237, "mean_atom_of_the_channel_faces": {"bonds_to_insulator_anions": 2.0, "bonds_to_insulator_cations": 0.0, "bonds_along_the_face": 0.0, "share_with_under_four_bonds": 0.0}, "largest_force_left_ev_angstrom": 0.164, "quench_ps": 13.8, "structure_from_learned_potential": {"lattice_angstrom": [[11.229, 0.0, 0.0], [0.0, 11.229, 0.0], [0.0, 0.0, 36.47]], "sites_fractional": [["Ge", 0.0019, 0.9899, 0.3766], ["Ge", 0.2779, 0.2679, 0.3909], ["Ge", 0.02, 0.5255, 0.386], ["Ge", 0.2311, 0.75, 0.3841], ["Ge", 0.5205, 0.0142, 0.3847], ["Ge", 0.729, 0.2464, 0.3857], ["Ge", 0.4894, 0.4885, 0.3856], ["Ge", 0.7782, 0.7752, 0.3825], ["Ge", 0.3745, 0.1257, 0.3477], ["Ge", 0.3726, 0.6278, 0.3483], ["Ge", 0.873, 0.1339, 0.3471], ["Ge", 0.8773, 0.624, 0.3449], ["Si", 0.1337, 0.3784, 0.3506], ["Si", 0.1297, 0.8735, 0.3399], ["Si", 0.6233, 0.3798, 0.345], ["Si", 0.6319, 0.88, 0.346], ["Si", 0.2538, 0.0031, 0.3077], ["Si", 0.2506, 0.5, 0.3098], ["Si", 0.752, 0.0041, 0.3085], ["Si", 0.7493, 0.4998, 0.3083], ["Ge", 0.0059, 0.2575, 0.3104], ["Ge", 0.0004, 0.7489, 0.3059], ["Ge", 0.5003, 0.2511, 0.3082], ["Ge", 0.5024, 0.7521, 0.3098], ["Ge", 0.1264, 0.1236, 0.2694], ["Ge", 0.3736, 0.3764, 0.2694], ["Ge", 0.1264, 0.6236, 0.2694], ["Ge", 0.3736, 0.8764, 0.2694], ["Ge", 0.6264, 0.1236, 0.2694], ["Ge", 0.8736, 0.3764, 0.2694], ["Ge", 0.6264, 0.6236, 0.2694], ["Ge", 0.8736, 0.8764, 0.2694], ["Ge", 0.0014, 0.9986, 0.2301], ["Ge", 0.2486, 0.2514, 0.2301], ["Ge", 0.0014, 0.4986, 0.2301], ["Ge", 0.2486, 0.7514, 0.2301], ["Ge", 0.5014, 0.9986, 0.2301], ["Ge", 0.7486, 0.2514, 0.2301], ["Ge", 0.5014, 0.4986, 0.2301], ["Ge", 0.7486, 0.7514, 0.2301], ["Ge", 0.3736, 0.1236, 0.1916], ["Ge", 0.3736, 0.6236, 0.1916], ["Ge", 0.8736, 0.1236, 0.1916], ["Ge", 0.8736, 0.6236, 0.1916], ["Si", 0.1264, 0.3764, 0.1916], ["Si", 0.1264, 0.8764, 0.1916], ["Si", 0.6264, 0.3764, 0.1916], ["Si", 0.6264, 0.8764, 0.1916], ["Si", 0.2486, 0.9986, 0.154], ["Si", 0.2486, 0.4986, 0.154], ["Si", 0.7486, 0.9986, 0.154], ["Si", 0.7486, 0.4986, 0.154], ["Ge", 0.0014, 0.2514, 0.1539], ["Ge", 0.0014, 0.7514, 0.1539], ["Ge", 0.5014, 0.2514, 0.1539], ["Ge", 0.5014, 0.7514, 0.1539], ["Ge", 0.1264, 0.1236, 0.1155], ["Ge", 0.3736, 0.3764, 0.1155], ["Ge", 0.1264, 0.6236, 0.1155], ["Ge", 0.3736, 0.8764, 0.1155], ["Ge", 0.6264, 0.1236, 0.1155], ["Ge", 0.8736, 0.3764, 0.1155], ["Ge", 0.6264, 0.6236, 0.1155], ["Ge", 0.8736, 0.8764, 0.1155], ["Ge", 0.9946, 0.0039, 0.0761], ["Ge", 0.2467, 0.2525, 0.076], ["Ge", 0.9994, 0.5007, 0.0735], ["Ge", 0.2473, 0.753, 0.0755], ["Ge", 0.5033, 0.998, 0.0745], ["Ge", 0.7477, 0.2529, 0.0733], ["Ge", 0.5028, 0.499, 0.0763], ["Ge", 0.7528, 0.7496, 0.0748], ["Ge", 0.368, 0.1217, 0.0379], ["Ge", 0.3744, 0.623, 0.0388], ["Ge", 0.8698, 0.1225, 0.0337], ["Ge", 0.8752, 0.626, 0.0324], ["Si", 0.1276, 0.3773, 0.0359], ["Si", 0.1222, 0.8831, 0.0394], ["Si", 0.6263, 0.3841, 0.0349], ["Si", 0.6349, 0.8775, 0.036], ["Si", 0.2254, 0.0162, 0.0015], ["Si", 0.2692, 0.4869, 0.0008], ["Si", 0.7703, 0.9762, 0.9947], ["Si", 0.7259, 0.5265, 0.9947], ["Ge", 0.0182, 0.2342, 0.9968], ["Ge", 0.997, 0.7777, 0.9957], ["Ge", 0.4745, 0.269, 0.0014], ["Ge", 0.5153, 0.7366, 0.0009], ["Ba", 0.5453, 0.4054, 0.5861], ["O", 0.2791, 0.3621, 0.8597], ["Ba", 0.0138, 0.5065, 0.9353], ["O", 0.8025, 0.8325, 0.5102], ["Ba", 0.2377, 0.8403, 0.5333], ["O", 0.1642, 0.4396, 0.5238], ["O", 0.8679, 0.5014, 0.6684], ["Ba", 0.606, 0.9384, 0.6629], ["O", 0.3186, 0.0142, 0.8026], ["O", 0.7162, 0.9975, 0.5873], ["O", 0.9541, 0.4954, 0.4283], ["O", 0.0937, 0.1269, 0.853], ["Y", 0.2748, 0.7486, 0.9341], ["Ba", 0.7223, 0.257, 0.9348], ["Y", 0.2518, 0.3763, 0.745], ["Y", 0.8125, 0.0045, 0.536], ["Ba", 0.8773, 0.0681, 0.8326], ["O", 0.7073, 0.0203, 0.9576], ["Ba", 0.5841, 0.0539, 0.7589], ["O", 0.2551, 0.8993, 0.8929], ["O", 0.7206, 0.9146, 0.7942], ["O", 0.9427, 0.6327, 0.7793], ["Y", 0.5601, 0.5447, 0.7556], ["O", 0.1286, 0.6354, 0.4012], ["O", 0.4645, 0.7847, 0.9578], ["Y", 0.7537, 0.5157, 0.4379], ["O", 0.2708, 0.8155, 0.4255], ["Y", 0.9167, 0.4264, 0.7732], ["O", 0.1283, 0.1162, 0.9864], ["O", 0.2892, 0.272, 0.5868], ["O", 0.0604, 0.7538, 0.9515], ["Y", 0.2622, 0.9237, 0.6712], ["Ba", 0.716, 0.4538, 0.8419], ["Y", 0.7683, 0.1788, 0.6082], ["Ba", 0.7284, 0.7699, 0.9234], ["O", 0.8761, 0.8821, 0.9806], ["O", 0.4114, 0.021, 0.7057], ["O", 0.9, 0.3094, 0.8217], ["Ba", 0.482, 0.0347, 0.5666], ["O", 0.366, 0.3849, 0.9879], ["Ba", 0.0861, 0.1594, 0.6057], ["O", 0.7495, 0.7208, 0.427], ["O", 0.371, 0.9322, 0.6192], ["Ba", 0.3183, 0.5851, 0.8319], ["O", 0.5567, 0.5415, 0.4254], ["O", 0.6482, 0.6872, 0.7289], ["O", 0.7834, 0.7836, 0.6604], ["O", 0.8917, 0.8829, 0.3938], ["O", 0.3443, 0.6287, 0.897], ["O", 0.9401, 0.3197, 0.7252], ["Y", 0.0896, 0.3351, 0.8429], ["Ba", 0.238, 0.549, 0.4651], ["O", 0.0575, 0.4149, 0.615], ["Ba", 0.4103, 0.4227, 0.9148], ["O", 0.7126, 0.4223, 0.7667], ["O", 0.224, 0.5553, 0.9649], ["O", 0.4796, 0.7918, 0.5552], ["Ba", 0.3732, 0.2551, 0.6568], ["Ba", 0.0744, 0.0095, 0.9202], ["O", 0.5428, 0.4737, 0.6937], ["O", 0.2527, 0.7336, 0.6693], ["O", 0.6059, 0.8818, 0.8803], ["O", 0.6908, 0.1132, 0.5068], ["Ba", 0.7214, 0.3079, 0.7009], ["Ba", 0.9799, 0.082, 0.7018], ["Y", 0.0287, 0.3864, 0.6762], ["O", 0.1346, 0.9894, 0.4911], ["Y", 0.1844, 0.9296, 0.8387], ["Ba", 0.4042, 0.2044, 0.8345], ["O", 0.6805, 0.549, 0.613], ["Ba", 0.1951, 0.2065, 0.5165], ["O", 0.0861, 0.0208, 0.4151], ["Ba", 0.9665, 0.5929, 0.521], ["Ba", 0.1638, 0.7113, 0.7485], ["O", 0.552, 0.6186, 0.8129], ["Ba", 0.028, 0.7455, 0.6339], ["Y", 0.6776, 0.6205, 0.6705], ["O", 0.745, 0.3139, 0.429], ["O", 0.1645, 0.748, 0.8158], ["Y", 0.9799, 0.6889, 0.837], ["O", 0.7799, 0.4775, 0.9568], ["O", 0.2659, 0.2058, 0.4352], ["O", 0.7695, 0.3343, 0.5741], ["O", 0.3814, 0.247, 0.7661], ["O", 0.6224, 0.1325, 0.398], ["O", 0.1574, 0.9355, 0.727], ["O", 0.9905, 0.8861, 0.8536], ["Ba", 0.8212, 0.7995, 0.7402], ["O", 0.3716, 0.5189, 0.6193], ["O", 0.2712, 0.9479, 0.9658], ["Y", 0.3833, 0.7342, 0.6073], ["O", 0.2093, 0.4564, 0.6894], ["O", 0.9436, 0.1347, 0.5524], ["O", 0.4741, 0.9796, 0.4296], ["O", 0.9066, 0.2304, 0.6475], ["O", 0.7649, 0.5059, 0.4933], ["O", 0.7859, 0.6847, 0.859], ["Y", 0.6456, 0.7827, 0.8318], ["Ba", 0.6068, 0.8051, 0.478], ["O", 0.6292, 0.6309, 0.9834], ["O", 0.513, 0.7162, 0.6524], ["Y", 0.2623, 0.0061, 0.4477], ["O", 0.1288, 0.7077, 0.4921], ["O", 0.51, 0.2218, 0.957], ["O", 0.192, 0.2118, 0.708], ["O", 0.9087, 0.6394, 0.5838], ["O", 0.3551, 0.5534, 0.7459], ["O", 0.0948, 0.9745, 0.6455], ["Y", 0.8607, 0.4727, 0.6085], ["Ba", 0.7098, 0.7509, 0.5839], ["O", 0.2062, 0.6772, 0.5832], ["Y", 0.3705, 0.575, 0.6799], ["Ba", 0.9884, 0.8481, 0.4599], ["Ba", 0.8336, 0.2929, 0.5073], ["O", 0.5918, 0.2152, 0.6284], ["O", 0.3738, 0.0679, 0.501], ["Y", 0.2808, 0.0775, 0.7465], ["Y", 0.2113, 0.472, 0.5842], ["Ba", 0.4764, 0.9958, 0.927], ["O", 0.1209, 0.4063, 0.7874], ["Ba", 0.5287, 0.1871, 0.4636], ["O", 0.5954, 0.3119, 0.8792], ["O", 0.026, 0.5169, 0.8662], ["O", 0.9755, 0.271, 0.9519], ["O", 0.7332, 0.0596, 0.7124], ["O", 0.3838, 0.3827, 0.4049]]}, "structure_after_r2scan": {"lattice_angstrom": [[11.229, 0.0, 0.0], [0.0, 11.229, 0.0], [0.0, 0.0, 36.47]], "sites_fractional": [["Ge", 0.9986, 0.9876, 0.3782], ["Ge", 0.2803, 0.2663, 0.3906], ["Ge", 0.0193, 0.5233, 0.3829], ["Ge", 0.2283, 0.7481, 0.3854], ["Ge", 0.5181, 0.009, 0.3842], ["Ge", 0.725, 0.2387, 0.385], ["Ge", 0.4901, 0.4866, 0.3866], ["Ge", 0.7811, 0.7685, 0.3808], ["Ge", 0.3742, 0.1228, 0.3474], ["Ge", 0.3726, 0.6271, 0.3498], ["Ge", 0.8738, 0.1316, 0.3476], ["Ge", 0.877, 0.6213, 0.3426], ["Si", 0.1365, 0.3771, 0.35], ["Si", 0.129, 0.8747, 0.3415], ["Si", 0.6218, 0.377, 0.3454], ["Si", 0.6314, 0.8757, 0.3462], ["Si", 0.2517, 0.0016, 0.3074], ["Si", 0.2521, 0.5008, 0.3096], ["Si", 0.7517, 0.0027, 0.3086], ["Si", 0.7466, 0.4967, 0.3076], ["Ge", 0.0055, 0.2563, 0.31], ["Ge", 0.0027, 0.7505, 0.3056], ["Ge", 0.4994, 0.2497, 0.3078], ["Ge", 0.5012, 0.7505, 0.3096], ["Ge", 0.1264, 0.1236, 0.2694], ["Ge", 0.3736, 0.3764, 0.2694], ["Ge", 0.1264, 0.6236, 0.2694], ["Ge", 0.3736, 0.8764, 0.2694], ["Ge", 0.6264, 0.1236, 0.2694], ["Ge", 0.8736, 0.3764, 0.2694], ["Ge", 0.6264, 0.6236, 0.2694], ["Ge", 0.8736, 0.8764, 0.2694], ["Ge", 0.0014, 0.9986, 0.2301], ["Ge", 0.2486, 0.2514, 0.2301], ["Ge", 0.0014, 0.4986, 0.2301], ["Ge", 0.2486, 0.7514, 0.2301], ["Ge", 0.5014, 0.9986, 0.2301], ["Ge", 0.7486, 0.2514, 0.2301], ["Ge", 0.5014, 0.4986, 0.2301], ["Ge", 0.7486, 0.7514, 0.2301], ["Ge", 0.3736, 0.1236, 0.1916], ["Ge", 0.3736, 0.6236, 0.1916], ["Ge", 0.8736, 0.1236, 0.1916], ["Ge", 0.8736, 0.6236, 0.1916], ["Si", 0.1264, 0.3764, 0.1916], ["Si", 0.1264, 0.8764, 0.1916], ["Si", 0.6264, 0.3764, 0.1916], ["Si", 0.6264, 0.8764, 0.1916], ["Si", 0.2486, 0.9986, 0.154], ["Si", 0.2486, 0.4986, 0.154], ["Si", 0.7486, 0.9986, 0.154], ["Si", 0.7486, 0.4986, 0.154], ["Ge", 0.0014, 0.2514, 0.1539], ["Ge", 0.0014, 0.7514, 0.1539], ["Ge", 0.5014, 0.2514, 0.1539], ["Ge", 0.5014, 0.7514, 0.1539], ["Ge", 0.1264, 0.1236, 0.1155], ["Ge", 0.3736, 0.3764, 0.1155], ["Ge", 0.1264, 0.6236, 0.1155], ["Ge", 0.3736, 0.8764, 0.1155], ["Ge", 0.6264, 0.1236, 0.1155], ["Ge", 0.8736, 0.3764, 0.1155], ["Ge", 0.6264, 0.6236, 0.1155], ["Ge", 0.8736, 0.8764, 0.1155], ["Ge", 0.9958, 0.0023, 0.0765], ["Ge", 0.2472, 0.2505, 0.0766], ["Ge", 0.9996, 0.4992, 0.0744], ["Ge", 0.2479, 0.7523, 0.0763], ["Ge", 0.5031, 0.9975, 0.0752], ["Ge", 0.7482, 0.2521, 0.0743], ["Ge", 0.5022, 0.4996, 0.077], ["Ge", 0.7523, 0.7491, 0.0752], ["Ge", 0.3672, 0.1189, 0.0383], ["Ge", 0.3726, 0.6221, 0.0393], ["Ge", 0.8693, 0.1207, 0.0347], ["Ge", 0.8739, 0.6227, 0.0335], ["Si", 0.1264, 0.3743, 0.0371], ["Si", 0.1237, 0.8813, 0.0399], ["Si", 0.6258, 0.3824, 0.0365], ["Si", 0.6322, 0.8759, 0.0364], ["Si", 0.2246, 0.0139, 0.0013], ["Si", 0.2679, 0.4829, 0.0024], ["Si", 0.7697, 0.9744, 0.996], ["Si", 0.7239, 0.5224, 0.9963], ["Ge", 0.0183, 0.2303, 0.9977], ["Ge", 0.9949, 0.7746, 0.9979], ["Ge", 0.4752, 0.2678, 0.0036], ["Ge", 0.5146, 0.7335, 0.0015], ["Ba", 0.5061, 0.3773, 0.5938], ["O", 0.2549, 0.3407, 0.8626], ["Ba", 0.0093, 0.4994, 0.9365], ["O", 0.7735, 0.8095, 0.5086], ["Ba", 0.2235, 0.7994, 0.5308], ["O", 0.1213, 0.4117, 0.5278], ["O", 0.8336, 0.4788, 0.6736], ["Ba", 0.5753, 0.9147, 0.6637], ["O", 0.2942, 0.9914, 0.8021], ["O", 0.6724, 0.9653, 0.5878], ["O", 0.9604, 0.482, 0.4257], ["O", 0.0749, 0.105, 0.8538], ["Y", 0.2725, 0.7384, 0.9344], ["Ba", 0.7181, 0.2505, 0.9345], ["Y", 0.2207, 0.3619, 0.7476], ["Y", 0.7736, 0.9767, 0.5375], ["Ba", 0.8542, 0.0419, 0.8336], ["O", 0.7098, 0.0186, 0.9584], ["Ba", 0.5408, 0.0021, 0.7614], ["O", 0.2388, 0.8807, 0.8928], ["O", 0.6994, 0.8871, 0.7978], ["O", 0.9153, 0.6077, 0.7821], ["Y", 0.5312, 0.5272, 0.759], ["O", 0.1183, 0.6385, 0.4], ["O", 0.4617, 0.7785, 0.9585], ["Y", 0.7603, 0.4991, 0.4369], ["O", 0.2642, 0.813, 0.4272], ["Y", 0.8871, 0.4023, 0.7762], ["O", 0.1278, 0.1138, 0.9866], ["O", 0.2583, 0.2511, 0.5882], ["O", 0.0547, 0.7467, 0.9539], ["Y", 0.2169, 0.9039, 0.6751], ["Ba", 0.6871, 0.434, 0.8437], ["Y", 0.7376, 0.1498, 0.6081], ["Ba", 0.736, 0.7609, 0.9246], ["O", 0.8765, 0.8807, 0.9829], ["O", 0.364, 0.0077, 0.7066], ["O", 0.8739, 0.29, 0.8262], ["Ba", 0.4488, 0.0076, 0.5689], ["O", 0.366, 0.3821, 0.9899], ["Ba", 0.0524, 0.1348, 0.61], ["O", 0.7604, 0.7061, 0.4248], ["O", 0.3273, 0.9208, 0.6239], ["Ba", 0.2908, 0.5645, 0.8338], ["O", 0.5627, 0.5427, 0.4254], ["O", 0.6134, 0.6734, 0.7324], ["O", 0.7524, 0.7605, 0.6642], ["O", 0.8859, 0.8815, 0.3938], ["O", 0.3352, 0.6123, 0.8985], ["O", 0.9035, 0.2904, 0.729], ["Y", 0.0648, 0.3142, 0.8456], ["Ba", 0.1794, 0.502, 0.4623], ["O", 0.0259, 0.3916, 0.6206], ["Ba", 0.3941, 0.4026, 0.9153], ["O", 0.6845, 0.406, 0.7705], ["O", 0.2191, 0.5497, 0.9667], ["O", 0.4386, 0.7695, 0.5633], ["Ba", 0.3459, 0.1975, 0.6587], ["Ba", 0.0624, 0.993, 0.9208], ["O", 0.5111, 0.4562, 0.6981], ["O", 0.2214, 0.7154, 0.6717], ["O", 0.6045, 0.8699, 0.8839], ["O", 0.6719, 0.1034, 0.509], ["Ba", 0.6861, 0.2842, 0.7044], ["Ba", 0.9322, 0.0592, 0.7043], ["Y", 0.9987, 0.3645, 0.6816], ["O", 0.1264, 0.9704, 0.4938], ["Y", 0.1616, 0.9076, 0.8391], ["Ba", 0.3765, 0.1847, 0.8348], ["O", 0.6451, 0.5207, 0.6185], ["Ba", 0.1829, 0.1868, 0.5218], ["O", 0.0746, 0.0152, 0.4185], ["Ba", 0.941, 0.5856, 0.5267], ["Ba", 0.1282, 0.6809, 0.7489], ["O", 0.5271, 0.5979, 0.8167], ["Ba", 0.9841, 0.717, 0.6391], ["Y", 0.6441, 0.5992, 0.6743], ["O", 0.7456, 0.3028, 0.4283], ["O", 0.1378, 0.727, 0.8169], ["Y", 0.9576, 0.6672, 0.8389], ["O", 0.7767, 0.4715, 0.9585], ["O", 0.2594, 0.2021, 0.4341], ["O", 0.7321, 0.3135, 0.5777], ["O", 0.3457, 0.2267, 0.7677], ["O", 0.619, 0.1263, 0.3981], ["O", 0.1143, 0.9211, 0.7308], ["O", 0.9686, 0.8633, 0.8589], ["Ba", 0.7942, 0.7754, 0.7422], ["O", 0.3289, 0.4983, 0.625], ["O", 0.271, 0.945, 0.9658], ["Y", 0.337, 0.7167, 0.6134], ["O", 0.1517, 0.4697, 0.7002], ["O", 0.8921, 0.1048, 0.5626], ["O", 0.4706, 0.9701, 0.4286], ["O", 0.8652, 0.2076, 0.6494], ["O", 0.7653, 0.4875, 0.4922], ["O", 0.7655, 0.6609, 0.8619], ["Y", 0.6243, 0.7593, 0.8361], ["Ba", 0.595, 0.7794, 0.4659], ["O", 0.6292, 0.6283, 0.9852], ["O", 0.477, 0.6929, 0.6559], ["Y", 0.252, 0.0013, 0.4497], ["O", 0.1054, 0.6774, 0.49], ["O", 0.511, 0.217, 0.9599], ["O", 0.157, 0.2065, 0.708], ["O", 0.8691, 0.6121, 0.5893], ["O", 0.3284, 0.5332, 0.7512], ["O", 0.0487, 0.9518, 0.6499], ["Y", 0.8251, 0.4446, 0.6141], ["Ba", 0.6646, 0.7184, 0.5847], ["O", 0.1681, 0.6535, 0.5845], ["Y", 0.3381, 0.5543, 0.6836], ["Ba", 0.9769, 0.8331, 0.4597], ["Ba", 0.8185, 0.2761, 0.514], ["O", 0.5567, 0.1791, 0.6301], ["O", 0.3625, 0.0662, 0.5], ["Y", 0.2394, 0.0646, 0.7485], ["Y", 0.1756, 0.4484, 0.5881], ["Ba", 0.4777, 0.9917, 0.9283], ["O", 0.0917, 0.3819, 0.7903], ["Ba", 0.5201, 0.1774, 0.4637], ["O", 0.57, 0.2869, 0.8812], ["O", 0.0124, 0.5008, 0.8681], ["O", 0.9716, 0.2677, 0.9535], ["O", 0.6912, 0.0317, 0.7155], ["O", 0.3854, 0.3799, 0.4062]]}, "definitions": "The barrier for holes is the channel's valence edge less the insulator's, and that for electrons is the insulator's conduction edge less the channel's. By our own rule, the glass's valence edge passes over one filled level for every 20 anions, which in oxides usually puts it 0.2 to 0.7 eV under the highest, and with nitrogen can put it further. Its conduction edge passes over up to as many empty levels that are spread over fewer than ten atoms.", "run_times": ["r²SCAN and HSE06 on the channel's crystal in our DFT code (8 atoms): 227 s on 16 vCPUs (AMD EPYC).", "melt, quench and vibrations of the glass with PET-MAD, 6 runs (88 atoms): 1,200 to 1,798 s each on 4 vCPUs (AMD EPYC).", "r²SCAN relaxation of the glass in our DFT code, 6 runs (88 atoms): 262 to 971 s each on 16 vCPUs (AMD EPYC, Intel Xeon).", "levels of the glass in our DFT code, once with HSE06 and twice with dielectric-dependent PBE0, 6 runs (88 atoms): 263 to 503 s each on 16 vCPUs (AMD EPYC, Intel Xeon).", "melt and quench of the insulator on the channel with PET-MAD, 10 runs (214 atoms): 664 to 1,320 s each on 16 vCPUs (AMD EPYC, Intel Xeon).", "r²SCAN relaxation of the stack in our DFT code, 10 runs (214 atoms): 333 to 560 s each on 16 vCPUs (AMD EPYC, Intel Xeon)."]}